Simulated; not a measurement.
{"formula": "YOs2Si2", "space_group": "I4/mmm", "property": "phonon spectrum", "method": {"name": "harmonic phonons by finite displacements in r²SCAN", "program": "Our DFT code for the forces and phonopy 4.13 for the interpolation, with our own scripts for the force constants and sums", "known_error": "In our tests on crystals that r²SCAN makes metals without moments, the entropy at 298 K was typically 2% from the measured one and at worst 13% too low (13 crystals), the highest optical frequency at Γ, without any longitudinal shift, typically 4% and at worst 14% (14), and the zone's boundary wasn't tested."}, "notes": ["The force constants are from frozen waves at 10 distinct wavevectors, on a superlattice that is at least 11 Å across.", "The electrons are smeared by 0.15 eV, which weakens any anomaly that comes from the Fermi surface.", "The sums over the modes are given whether or not the crystal survives to each temperature, and leave out anharmonicity, thermal expansion and the electrons' part.", "The k-points can move a metal's low modes far: in our tests a denser mesh raised one by half in one metal, and made a large imaginary one real in another.", "An instability that the Fermi surface causes between the calculated wavevectors could be missed, as could a weak one to a uniform strain.", "The Debye temperature is that of a Debye spectrum with the same mean frequency, and can lie far from the usual one, which rests on the sound waves.", "The dispersion's lines are in the reciprocal axes of the conventional cell, and run from Γ up to the wave that doubles the primitive cell. A point with * is interpolated, which is least sure for the lowest branches, and can make a real mode imaginary.", "Wavevectors q are in the reciprocal axes of the conventional cell.", "The values leave out spin–orbit coupling."], "values": {"has_imaginary_modes": false, "highest_frequency_cm-1": 418, "optical_frequencies_at_gamma_cm-1": [136, 136, 136, 143, 146, 146, 354, 390, 390, 400, 400, 413], "frequencies_at_zone_boundary_cm-1": {"q = (0, 0, 1)": [74, 74, 122, 122, 124, 132, 140, 140, 145, 340, 390, 390, 398, 398, 406], "q = (1/2, 0, 1/2)": [81, 108, 113, 117, 132, 140, 144, 162, 173, 342, 386, 387, 390, 398, 418], "q = (1/2, 1/2, 0)": [89, 112, 112, 126, 131, 155, 157, 162, 165, 336, 379, 388, 396, 399, 406]}, "dispersion_cm-1": {"(ζ, 0, 0)": {"ζ = 0": [0, 0, 0, 136, 136, 136, 143, 146, 146, 354, 390, 390, 400, 400, 413], "ζ = 1/4*": [56, 57, 97, 126, 135, 137, 143, 143, 163, 348, 383, 389, 399, 401, 417], "ζ = 1/2": [97, 100, 102, 126, 130, 135, 141, 166, 171, 341, 379, 388, 397, 402, 412], "ζ = 3/4*": [94, 102, 107, 118, 127, 130, 139, 148, 164, 340, 385, 389, 397, 401, 408], "ζ = 1": [74, 74, 122, 122, 124, 132, 140, 140, 145, 340, 390, 390, 398, 398, 406]}, "(ζ, ζ, 0)": {"ζ = 0": [0, 0, 0, 136, 136, 136, 143, 146, 146, 354, 390, 390, 400, 400, 413], "ζ = 1/8*": [41, 43, 73, 128, 133, 137, 140, 151, 154, 351, 386, 388, 398, 402, 416], "ζ = 1/4": [76, 80, 117, 123, 127, 139, 144, 158, 161, 344, 384, 384, 393, 404, 415], "ζ = 3/8*": [91, 101, 116, 121, 133, 150, 158, 159, 162, 338, 380, 389, 389, 406, 408], "ζ = 1/2": [89, 112, 112, 126, 131, 155, 157, 162, 165, 336, 379, 388, 396, 399, 406]}, "(0, 0, ζ)": {"ζ = 0": [0, 0, 0, 136, 136, 136, 143, 146, 146, 354, 390, 390, 400, 400, 413], "ζ = 1/4*": [25, 25, 42, 131, 131, 136, 142, 147, 147, 353, 389, 389, 399, 399, 411], "ζ = 1/2": [49, 49, 81, 124, 124, 135, 141, 145, 145, 349, 386, 386, 399, 399, 408], "ζ = 3/4*": [67, 67, 112, 122, 122, 133, 141, 141, 144, 343, 388, 388, 399, 399, 406], "ζ = 1": [74, 74, 122, 122, 124, 132, 140, 140, 145, 340, 390, 390, 398, 398, 406]}}, "density_of_states": {"bin_width_cm-1": 25, "percent_of_modes": [0, 1, 2, 8, 15, 21, 13, 0, 0, 0, 0, 0, 0, 6, 0, 23, 11]}, "mean_frequency_cm-1": 231, "mean_frequency_by_element_cm-1": {"Y": 130, "Os": 144, "Si": 367}, "debye_temperature_of_the_mean_frequency_K": 442, "widest_gap_cm-1": 155, "branch_groups": [{"branches": 9, "range_cm-1": [0, 180], "kinetic_energy_percent": {"Os": 62, "Y": 33}}, {"branches": 1, "range_cm-1": [335, 354], "kinetic_energy_percent": {"Si": 88, "Os": 12}}, {"branches": 5, "range_cm-1": [378, 418], "kinetic_energy_percent": {"Si": 94}}], "zero_point_energy_meV_per_atom": 42.9, "vibrational_free_energy_meV_per_atom": {"50 K": 43, "100 K": 40, "200 K": 25, "298 K": 0, "600 K": -116, "1000 K": -328}, "vibrational_entropy_J_per_K_mol_atoms": {"50 K": 2.4, "100 K": 8.7, "200 K": 19.9, "298 K": 28.2, "600 K": 44.4, "1000 K": 56.9}, "isochoric_heat_capacity_J_per_K_mol_atoms": {"50 K": 5.7, "100 K": 12.6, "200 K": 19.4, "298 K": 22.0, "600 K": 24.1, "1000 K": 24.6}, "isochoric_specific_heat_at_298_K_J_per_g_K": 0.209, "mean_on_site_force_constant_N_per_m": {"Y": 92, "Os": 291, "Si": 232}, "rms_displacement_along_one_axis_at_298_K_Å": {"Y": 0.076, "Os": 0.057, "Si": 0.064}, "rms_displacement_along_one_axis_at_0_K_Å": {"Y": 0.039, "Os": 0.027, "Si": 0.043}, "rms_displacement_by_axis_at_298_K_Å": {"Y": {"c": 0.075, "perpendicular to c": 0.076}, "Os": {"c": 0.064, "perpendicular to c": 0.053}, "Si": {"c": 0.067, "perpendicular to c": 0.063}}}, "structure": {"cell": {"a": 4.164, "c": 9.621}, "sites": [["Y", "2a", 0, 0, 0], ["Os", "4d", 0, 0.5, 0.25], ["Si", "4e", 0, 0, 0.3704]], "relaxed_in": "r²SCAN", "starting_structure": "a calculated one from the Materials Project"}, "ground_state": {"method": "r²SCAN", "program": "our DFT code", "energy_above_hull_meV_per_atom": 0, "magnetic_order": "none"}, "repeats": [{"of": "harmonic phonons", "report": ["VASP repeated the harmonic phonons with r²SCAN, on our DFT code's structure, at 7 of its 10 wavevectors, Γ among them. The other wavevectors have our DFT code's force constants, corrected by the difference between the codes.", "Stability of the harmonic phonons in r²SCAN: no mode is imaginary at the wavevectors that were calculated, and the interpolation finds none between them, though it can miss a weak instability to a uniform strain.", "At Γ the optical modes are at 136 (×3), 144, 146 (×2), 354, 391 (×2), 401 (×2) and 412 cm⁻¹. The whole spectrum's top is 417 cm⁻¹.", "On the zone's boundary, where a wave doubles the cell, the lowest mode at each point is 74 cm⁻¹ at q = (0, 0, 1), 81 cm⁻¹ at q = (1/2, 0, 1/2) and 89 cm⁻¹ at q = (1/2, 1/2, 0). The softest has 92% of its kinetic energy on Os, and moves the atoms mostly perpendicular to c. Os moves furthest. Here q is in the reciprocal axes of the conventional cell.", "Branches, with each element's share of their kinetic energy: 9 from 0 to 180 cm⁻¹ (62% Os, 33% Y); 1 from 336 to 354 cm⁻¹ (88% Si, 12% Os); 5 from 379 to 417 cm⁻¹ (94% Si). The widest gap between them spans 156 cm⁻¹. The lowest gap runs from 180 to 336 cm⁻¹, and the frequency of its upper edge is 1.87 times that of its lower edge.", "The mean frequency is 231 cm⁻¹. By element it is 130 for Y, 144 for Os and 368 for Si. At 298 K the root-mean-square displacement along one axis, averaged over all directions, is 0.076 Å for Y, 0.057 Å for Os and 0.064 Å for Si.", "The zero-point energy is 42.9 meV per atom, and the vibrational free energy, with it, is 0 meV per atom at 298 K, −116 at 600 K and −328 at 1000 K. At 298 K the entropy is 28.1 and the heat capacity at constant volume 22.0 J/(K·mol of atoms), which is 88% of 3R. These leave out anharmonicity, thermal expansion and the electrons' part.", "For this check both codes moved the atoms by about 0.025 Å, and not the first run's 0.003, so our test by energy that the electrons kept their state is looser. VASP's energy at rest isn't tested, since the codes' energies can't be compared. An instability that VASP would find at a wavevector that it didn't repeat can be missed.", "VASP repeated the forces on our DFT code's structure, and only at some wavevectors, by which our DFT code's were corrected at the rest."], "run_times": {"this_calculation": ["Our DFT code, r²SCAN single point, 24 runs: from 9 s (5 atoms, 1,152 k-points) to 2.3 min (20 atoms, 288 k-points) on 16 vCPUs, summing to 18 min.", "phonopy, phonon spectrum and thermal properties from given force constants (5 atoms): 2 s on 4 vCPUs (AMD EPYC)."]}}], "notes_on_the_results": {"notes": ["The zone's boundary is listed only where a wave doubles the cell. The softest mode there has 92% of its kinetic energy on Os, and moves the atoms mostly perpendicular to c. Os moves furthest."]}, "run_times": {"this_property": ["Our DFT code, r²SCAN single point (5 atoms, 1,152 k-points): 22 s on 4 vCPUs (Intel Xeon).", "Our DFT code, r²SCAN single point, 35 runs: from 9 s (5 atoms, 1,152 k-points) to 2.0 min (20 atoms, 288 k-points) on 16 vCPUs, summing to 29 min.", "phonopy, phonon spectrum and thermal properties from given force constants (5 atoms): 3 s on 4 vCPUs (AMD EPYC).", "phonopy, phonon density of states from given force constants (5 atoms): 2 s on 4 vCPUs (AMD EPYC).", "phonopy, phonon dispersion from given force constants (5 atoms): 2 s on 4 vCPUs (AMD EPYC).", "Together these used 7.8 vCPU-hours."]}}